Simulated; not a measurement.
{"formula": "Ta2VFe3", "space_group": "P6_3/mmc", "property": "magnetic moments under pressure", "method": {"name": "r²SCAN, from cells of slightly less and more volume with the shape and atoms relaxed, at 0 K", "program": "dft", "known_error": "In our tests of r²SCAN on three strongly magnetic metals, the net moment's fall with pressure was within 12% of the measured one in two of them, but three times too small in YFe₂, and in 29 crystals whose d ln m/d ln V was 1 or more, another meta-GGA found no magnetic order in half, and typically differed by a factor of two in the rest."}, "notes": ["The values leave out spin–orbit coupling.", "The remaining notes are on the crystal's structure and ground state.", "r²SCAN can give a metal moments that are too large, or that the real one lacks, and can choose the wrong order."], "structure": {"cell": {"a": 4.871, "c": 8.02}, "sites": [["Ta", "4f", "1/3", "2/3", 0.0622], ["V", "2a", 0, 0, 0], ["Fe", "6h", 0.8306, 0.6612, 0.25]], "relaxed_in": "r²SCAN", "starting_structure": "a guess, made by putting other elements into another crystal's structure, and relaxing or resizing it with learned potentials"}, "values": {"log_moment_slope_with_log_volume": 1.39, "hydrostatic_bulk_modulus_GPa": 203}, "ground_state": {"method": "r²SCAN", "program": "dft", "energy_above_hull_meV_per_atom": 0, "magnetic_order": "antiferromagnetic"}, "notes_on_the_results": {"notes": ["With 2% less and more volume (steps of 0.02 in ln V), and the shape and atoms relaxed, in the same magnetic order, the pressure changes by +4.23 and −3.90 GPa, which is a bulk modulus of 203 GPa. Each 1% of volume changes a by 0.33% and c by 0.35%.", "The integral of the spin density's size, which is 1.36 μB per atom, changes by −2.83% when squeezed and by +2.72% when stretched, so d ln m/d ln V is 1.39."]}, "run_times": {"this_property": ["r²SCAN relaxation in a fixed cell, 5 runs (12 atoms, 600 k-points, spin-polarised): from 20 s to 51 s (both of those: 3 steps) on 16 vCPUs, summing to 3.2 min."]}}